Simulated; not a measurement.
{"formula": "Ba2YCu4O8", "space_group": "Cmmm", "property": "a calculation that gave no result", "of": "relaxed structure and ground state", "method": {"name": "MS2", "program": "VASP 6.6.1", "in_general": "The crystal is relaxed with density functional theory in VASP, a plane-wave PAW code, using MS2, a meta-GGA functional, with spin. DFT starts from a learned potential's guess (PET-MAD or PET-OMat) where that lies near the starting structure, and from the starting structure too where the guess goes far. A few collinear magnetic orders are tried wherever a moment survives, and the relaxation keeps the starting symmetry unless such an order lowers it. All this is at 0 K, for perfectly ordered crystals, without zero-point energy, spin–orbit coupling, a Hubbard U or long-range dispersion forces. VASP gives the energies, forces and stresses, and our own optimiser moves the atoms and the cell, with the stress corrected for the finite cutoff. In our tests, runs on one structure settled in states up to 0.17 eV per atom apart, and volumes were up to 8% too small."}, "notes": ["Its times may leave out other runs that it had begun."], "structure": {"relaxed_in": null, "starting_structure": "a measured one from the Crystallography Open Database", "before_relaxation": {"space_group": "Cmmm", "cell": {"a": 3.871, "b": 27.231, "c": 3.84}, "sites": [["Ba", "4i", 0, 0.135, 0], ["Y", "2a", 0, 0, 0], ["Cu", "4j", 0, 0.287, 0.5], ["Cu", "4j", 0, 0.4386, 0.5], ["O", "4i", 0, 0.4475, 0], ["O", "4j", 0, 0.0521, 0.5], ["O", "4j", 0, 0.2182, 0.5], ["O", "4j", 0, 0.3544, 0.5]]}}, "notes_on_the_results": {"notes": ["The electrons settled in another state when the bands were calculated."]}, "run_times": {"this_calculation": ["VASP, MS2 single point, 11 runs (15 atoms, light settings): from 11 min (70 k-points) to 29 min (100 k-points, spin-polarised) on 4 vCPUs (AMD EPYC), summing to 3.3 h.", "VASP, MS2 single point, 23 runs (spin-polarised): from 7.5 min (15 atoms, 140 k-points, light settings) to 58 min (30 atoms, 48 k-points, light settings) on 16 vCPUs, summing to 9.4 h.", "VASP, MS2 single point (30 atoms, 120 k-points, spin-polarised): 3.6 h on 32 vCPUs (Intel Xeon).", "The learned potential PET-OMat, finite-difference Hessian to precondition DFT's relaxation, 5 runs: from 10 s to 15 s (both of those: 15 atoms) on 4 vCPUs (AMD EPYC), summing to 63 s.", "VASP, MS2 relaxation, 2 runs (15 atoms, 112 k-points, spin-polarised, 4 steps): 25 to 34 min each on 16 vCPUs.", "VASP, MS2 relaxation, 3 runs (spin-polarised): from 32 min (15 atoms, 240 k-points, 4 steps) to 4.9 h (30 atoms, 120 k-points, 4 steps) on 32 vCPUs, summing to 7.2 h.", "VASP, MS2 single point with band energies, 2 runs (30 atoms, 120 k-points, bands at 106 k-points, spin-polarised): 83 to 95 min each on 32 vCPUs (AMD EPYC).", "Together these used 620 vCPU-hours."]}}